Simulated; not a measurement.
{"material": "amorphous SiO₂/largely crystalline HfO₂ with an oxide layer of 50% C and 50% Ta", "family": "dipole layers between amorphous silica and largely crystalline hafnia", "design": {"dopant": "Ta", "codopant": "C", "share": 50}, "added_cations_1e14_per_cm2": {"C": 3.63, "Ta": 3.63}, "method": "Learned potentials made this structure. NEP89 quenched the two films, and PET-MAD relaxed them, and then, with every mass set to 25 u, melted the middle of the stack at 5000 K, held it at 3200 K for 4.5 ps, cooled it to 1400 K in 9 ps and then to 100 K, and relaxed it. r²SCAN in our DFT code at 500 eV (PAW, Γ point, dipole correction) then relaxed it for up to 12 steps, towards 0.12 eV/Å. Atoms tagged 0 stayed where the potentials put them, and those tagged 2 moved as one body. The undoped stacks' and crystalline oxides' values were calculated beforehand in our DFT code, with the same PAW files. A threshold shift is the vacuum step of a blank, which is the same stack with a layer of HfO₂, less this stack's. Each film's order is measured by the strongest Bragg peak of its outermost 12 cations, which is 1 in a perfect crystal. With only that many atoms, even a glass has a sizeable peak by chance. They are mostly atoms that are held during the melt, so either film can be less ordered nearer the layer. A cell counts only if a chain of bonds to oxygen joins the silica to the hafnia. By our own rule, a bond is within 1.25 times the sum of two covalent radii, or 3.1 Å for Ag, Cd, Hg, Tl, Pb, Bi and Po. This test wasn't applied to the blank's cells, or to those of the check against measurements. In trials with C alone, no chain of bonds joined the silica to the hafnia in 12 of 16 cells. The shift of such a cell is that of two separate faces with the oxide between them, and not of a bonded gate stack. About half of the carbon was free CO₂.", "check_against_measurements": {"summary": "This method missed its check against measured shifts twice. At first, against the stack with no layer, only three of La, Al, Y, Mg and Sc had the right sign, where four were asked. The blank was brought in after that, and Ti, Ta, Sr and three lanthanides were tried, the last with Y standing in for them in the melt. Differences between layers were then 0.32 V off (root mean square), where 0.25 was allowed and predicting no change gives 0.44. Against the blank, ten of the 11 shifts were too negative, and two of the three measured as positive weren't reproduced. The most negative shift was about twice the largest reported for it, and for the four new elements with negative measured shifts, differences were no better than predicting none. So the check supports a large change's direction, and not its size. Most measured doses are unknown, and two values are inferred from abstracts. The other elements, and the gap, thickness and energy, are unchecked.", "properties": {"threshold shift": {"bar": "missed, with differences between layers 0.32 V off, where 0.25 was allowed and predicting no change gives 0.44, and two of three measured positive shifts not reproduced", "least_change_taken_as_resolved": "0.75 V"}}}, "limits": "There is no silicon channel, gate metal or fixed charge, and the layer was put at the interface by hand. The potentials have no explicit long-range electrostatics. PET-MAD's energies favour large dipoles more than r²SCAN's do, so it probably exaggerates differences between layers. The slab's free faces can set its gap. The melt's height is fixed by an assumed volume for each oxide, which the added thickness mostly repeats.", "zero_of_the_shifts": "The blank only adds HfO₂ to HfO₂, which should shift nothing, yet its vacuum step lies 0.26 ± 0.05 V from that of the stack with no layer, for an unknown cause. So the zero of these shifts is unsure by about that much, and those from the blank were mostly more negative than the measured ones.", "cells": 102, "threshold_shift_V": {"mean": -0.286, "standard_error": 0.099}, "added_thickness_angstrom": {"mean": 3.547, "standard_error": 0.034}, "slab_gap_r2SCAN_plus_HSE06_opening_eV": {"mean": 4.694, "standard_error": 0.088}, "energy_per_cation_from_crystalline_oxide_eV": {"mean": 0.117, "standard_error": 0.038}, "single_cells_shifts_V": [0.43, -0.37, -0.68, -0.77, -0.52, 1.42, -0.69, -1.5, -0.69, -0.28, -1.15, -0.09, 0.83, -1.02, -0.67, -0.35, 0.75, -1.22, 0.28, -1.21, 0.79, 1.51, -1.28, 0.37, -0.65, -0.87, -0.24, -0.05, -0.0, -0.18, 0.53, -0.16, 0.87, -0.49, -1.78, 0.21, -2.31, 0.34, -0.08, -0.82, -0.85, -1.52, -0.5, -0.94, 0.14, 3.07, -1.29, 1.14, -0.27, 0.86, -2.61, -0.14, 0.7, -1.6, -0.82, 0.0, -0.15, -0.67, 0.41, -0.6, -1.09, 0.17, 0.39, -1.78, -0.01, -0.88, 0.14, -0.6, -0.21, -0.97, 0.4, 0.05, -1.69, -1.27, -0.49, -1.34, -0.34, -0.58, -1.45, -0.32, -0.53, 1.24, 0.7, -0.27, 2.35, -1.32, -1.09, 0.68, -1.57, 0.35, -0.86, 1.87, -2.32, 1.01, 1.89, -0.24, -0.82, 0.72, -1.56, -0.72, -0.15, 0.77], "report": "Means over 102 cells, each ± its standard error. Of its oxygens, 6% also bind Si and 24% Hf. Its depths have a standard deviation of 1.8 Å.\nTa: effective coordination number 4.7, with Ta–O bonds of 1.92 Å. Of its oxygens, 19% also bind Si and 63% Hf. Its depths have a standard deviation of 1.8 Å.\nAgainst the stack with no layer, Si–O–Si bridges change by +1.8 ± 0.2 a cell, and oxygens on just one Si by −3.5 ± 0.3. Against the blank, whose HfO₂ itself opens about two bridges, they change by +3.9 ± 0.2 and −7.7 ± 0.3.\nCells with an O–O bond: 3.\nIn 47 of the 102 cells in the mean, cutting 3 bonds or fewer would part the two films. The other 55 have a mean shift of −0.29 ± 0.11 V.\nThe outermost cations' strongest Bragg peak has a median of 1.00 in the hafnia and 0.58 in the silica.\nThickness added to the stack with no layer: +3.55 ± 0.03 Å. The melt was held 3.46 Å taller, by an assumed 47.7 Å³ for each added cation with its oxygen, so this thickness mostly repeats an input.\nGap of the whole slab: 4.69 ± 0.09 eV, against 5.08 in the blank. It is r²SCAN's mean of 3.59 eV, plus the 1.11 eV that HSE06 adds in 4 of the cells.\nIn r²SCAN the highest filled state lies 94% on O, with 29% in the two unmelted outer layers. In r²SCAN the lowest empty state lies 44% on Ta, 38% on O, 15% on Hf, with 13% in the two unmelted outer layers. A state's shares are as our DFT code divides it among the atoms, and another division would give other shares.\nEnergy to take in a cation from CO₂ (space group 205, relaxed in r²SCAN in VASP) and Ta₂O₅ (space group 15, relaxed in r²SCAN in VASP): +0.12 ± 0.04 eV. It includes what the fast quench leaves in the glass.\nIn trials with C alone, no chain of bonds joined the silica to the hafnia in 12 of 16 cells. The shift of such a cell is that of two separate faces with the oxide between them, and not of a bonded gate stack. About half of the carbon was free CO₂.\nr²SCAN's root mean square force on the melted atoms was 0.24 eV/Å before it relaxed them. The largest force left in a cell has a median of 0.35 eV/Å, and is at most 6.29.", "run_times": ["melt and quench of 2 cells with the learned potential PET-MAD, 64 runs (170 atoms): 2,721 to 7,234 s each on 4 vCPUs (AMD EPYC, Intel Xeon).", "r²SCAN relaxation in our DFT code, 125 runs (170 atoms): 143 to 1,451 s each on 16 vCPUs (AMD EPYC, Intel Xeon).", "HSE06 single point in our DFT code, 4 runs (170 atoms): 526 to 774 s each on 16 vCPUs (AMD EPYC, Intel Xeon)."]}